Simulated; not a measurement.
{"formula": "Zn2GeSiAs4", "space_group": "I-42m", "property": "electric field gradients and quadrupole couplings", "method": {"name": "r²SCAN", "program": "dft", "known_error": "In our tests on 74 crystals, 83 quadrupole couplings of various elements lay typically 10% from the measured ones, and within 25% four times in five, though small ones can be far off."}, "notes": ["The gradients are for atoms at rest. Vzz is the tensor's principal value of largest size. A coupling is the size of eQVzz/h, for the isotope's tabulated quadrupole moment Q (Stone, IAEA, INDC(NDS)-0833, 2021)."], "caution": "The crystal's structure or ground state is in some doubt; see the notes after the results.", "structure": {"cell": {"a": 5.563, "c": 11.353}, "sites": [["Zn", "4d", 0, 0.5, 0.25], ["Ge", "2a", 0, 0, 0], ["Si", "2b", 0, 0, 0.5], ["As", "8i", 0.2434, 0.2434, 0.3743]], "relaxed_in": "r²SCAN", "starting_structure": "a calculated one from the Alexandria database"}, "values": {"sites": {"Zn": {"Vzz_1e21_V_per_m2": -1.17, "asymmetry": 0.0, "isotope": "67Zn", "quadrupole_coupling_size_MHz": 3.46, "highest_NQR_line_MHz": 1.04}, "Ge": {"Vzz_1e21_V_per_m2": 0.73, "asymmetry": 0.0, "isotope": "73Ge", "quadrupole_coupling_size_MHz": 3.44, "highest_NQR_line_MHz": 0.574}, "Si": {"Vzz_1e21_V_per_m2": -0.011, "asymmetry": 0.0}, "As": {"Vzz_1e21_V_per_m2": -20.2, "asymmetry": 0.73, "Vzz_axis": "at right angles to c", "isotope": "75As", "quadrupole_coupling_size_MHz": 152, "highest_NQR_line_MHz": 82.5}}}, "ground_state": {"method": "r²SCAN", "program": "dft", "energy_above_hull_meV_per_atom": 35, "magnetic_order": "none"}, "notes_on_the_results": {"notes": ["By Löwdin's projections, As's p orbital along the axis of Vzz holds 1.61 electrons, and the two across it 1.18 each on average. These counts move charge from anions to cations, so they compare only between sites with like neighbours, and to about 0.03 electron. In our tests such counts followed large changes of a gradient, but not always those of about 10%.", "The remaining notes are on the crystal's structure and ground state.", "In r²SCAN, a gap as narrow as this crystal's is often half the real one, or less."]}, "run_times": {"this_property": ["r²SCAN single point with electric field gradients (8 atoms, 2,304 k-points): 15 s on 16 vCPUs (AMD EPYC).", "r²SCAN single point with electric field gradients (8 atoms, 1,024 k-points): 33 s on 4 vCPUs (AMD EPYC).", "r²SCAN single point (8 atoms, 600 k-points): 30 s on 4 vCPUs (AMD EPYC).", "Together these used 8.2 vCPU-minutes."]}}